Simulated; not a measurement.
{"material": "amorphous SiO₂/largely crystalline HfO₂ with an oxide layer of 50% Cs and 50% Hg", "family": "dipole layers between amorphous silica and largely crystalline hafnia", "design": {"dopant": "Hg", "codopant": "Cs", "share": 50}, "added_cations_1e14_per_cm2": {"Cs": 3.63, "Hg": 3.63}, "method": "Learned potentials made this structure. NEP89 quenched the two films, and PET-MAD relaxed them, and then, with every mass set to 25 u, melted the middle of the stack at 5000 K, held it at 3200 K for 4.5 ps, cooled it to 1400 K in 9 ps and then to 100 K, and relaxed it. r²SCAN in our DFT code at 500 eV (PAW, Γ point, dipole correction) then relaxed it for up to 12 steps, towards 0.12 eV/Å. Atoms tagged 0 stayed where the potentials put them, and those tagged 2 moved as one body. The undoped stacks' and crystalline oxides' values were calculated beforehand in our DFT code, with the same PAW files. A threshold shift is the vacuum step of a blank, which is the same stack with a layer of HfO₂, less this stack's.", "check_against_measurements": {"summary": "This method missed its check against measured shifts twice. At first, against the stack with no layer, only three of La, Al, Y, Mg and Sc had the right sign, where four were asked. The blank was brought in after that, and Ti, Ta, Sr and three lanthanides were tried, the last with Y standing in for them in the melt. Differences between layers were then 0.32 V off (root mean square), where 0.25 was allowed and predicting no change gives 0.44. Against the blank, ten of the 11 shifts were too negative, and two of the three measured as positive weren't reproduced. The most negative shift was about twice the largest reported for it, and for the four new elements with negative measured shifts, differences were no better than predicting none. So the check supports a large change's direction, and not its size. Most measured doses are unknown, and two values are inferred from abstracts. The other elements, and the gap, thickness and energy, are unchecked.", "properties": {"threshold shift": {"bar": "missed, with differences between layers 0.32 V off, where 0.25 was allowed and predicting no change gives 0.44, and two of three measured positive shifts not reproduced", "least_change_taken_as_resolved": "0.75 V"}}}, "limits": "There is no silicon channel, gate metal or fixed charge, and the layer was put at the interface by hand. The potentials have no explicit long-range electrostatics. PET-MAD's energies favour large dipoles more than r²SCAN's do, so it probably exaggerates differences between layers. The slab's free faces can set its gap. The melt's height is fixed by an assumed volume for each oxide, which the added thickness mostly repeats.", "zero_of_the_shifts": "The blank only adds HfO₂ to HfO₂, which should shift nothing, yet its vacuum step lies 0.26 ± 0.05 V from that of the stack with no layer, for an unknown cause. So the zero of these shifts is unsure by about that much, and those from the blank were mostly more negative than the measured ones.", "cells": 99, "threshold_shift_V": {"mean": -1.656, "standard_error": 0.107}, "added_thickness_angstrom": {"mean": 3.236, "standard_error": 0.033}, "slab_gap_r2SCAN_plus_HSE06_opening_eV": {"mean": 3.012, "standard_error": 0.114}, "energy_per_cation_from_crystalline_oxide_eV": {"mean": -1.076, "standard_error": 0.035}, "single_cells_shifts_V": [-0.28, -2.81, -2.15, -1.41, -2.49, -2.02, -3.09, -2.07, -0.2, -0.93, -2.91, -0.97, -0.94, -0.39, 0.74, -2.45, -1.57, -2.3, -0.56, 0.68, -0.65, -0.71, -0.95, -1.78, -2.84, -2.43, -1.26, -0.56, -0.83, -2.16, -2.27, -1.44, -1.25, -1.13, -2.64, -2.49, -3.44, -1.59, -0.53, -2.28, -1.36, -0.88, -1.69, -0.75, -0.22, -1.33, -3.06, -0.59, -0.98, -0.59, -4.25, -1.78, -1.25, -3.19, -1.18, -1.47, -1.45, -2.56, 1.08, -2.28, -2.34, -4.03, -1.83, -2.98, -3.95, -2.16, -1.24, -2.23, -0.82, -1.19, -1.43, -1.56, -0.88, -0.67, -1.43, -0.22, -2.71, -1.41, -3.12, -2.45, -1.07, -3.03, -1.71, -1.47, -2.7, -2.74, -2.81, -0.54, -3.65, -0.8, -1.88, -2.85, -1.76, -2.78, -0.55, -1.33, 0.74, -1.25, -2.06], "report": "Means over 99 cells, each ± its standard error. Learned potentials melted, quenched and relaxed them, and r²SCAN relaxed their middles further.\nLeft out: 20 because the gap was under 0.2 eV; 9 because an atom of the melt reached an outer face.\nThreshold shift from the blank: −1.66 ± 0.11 V. Single cells scatter by 1.07 V, with quartiles of −2.45, −1.47 and −0.91 V.\nThat is a dipole of −0.61 ± 0.04 D for each added cation, counted positive where the hafnia's side is positive.\nFrom the stack with no layer, the shift would be −1.39 ± 0.10 V. The check against measurements didn't settle which zero is better.\nFormal ionic charges on the same atoms, with no electronic screening, would give −5.10 ± 0.55 V from the blank.\nIn 3 of the cells, HSE06 at fixed atoms moves the shift by −0.07 ± 0.03 V. That isn't included.\nNo measured shift was compared for Cs.\nNo measured shift was compared for Hg.\nCs: effective coordination number 5.5, with Cs–O bonds of 3.09 Å. Of its oxygens, 53% also bind Si and 50% Hf. Its depths have a standard deviation of 1.7 Å.\nHg: effective coordination number 2.4, with Hg–O bonds of 2.10 Å. Of its oxygens, 40% also bind Si and 55% Hf. Its depths have a standard deviation of 1.8 Å.\nAgainst the stack with no layer, Si–O–Si bridges change by +1.4 ± 0.2 a cell, and oxygens on just one Si by −2.5 ± 0.4. Against the blank, whose HfO₂ itself opens about two bridges, they change by +3.3 ± 0.2 and −6.4 ± 0.4.\nCells with an O–O bond: 19.\nThickness added to the stack with no layer: +3.24 ± 0.03 Å. The melt was held 3.20 Å taller, by an assumed 44.2 Å³ for each added cation with its oxygen, so this thickness mostly repeats an input.\nGap of the whole slab: 3.01 ± 0.11 eV, against 5.08 in the blank. It is r²SCAN's mean of 1.99 eV, plus the 1.02 eV that HSE06 adds in 3 of the cells.\nIn r²SCAN the highest filled state lies 90% on O, with 32% in the two unmelted outer layers. In r²SCAN the lowest empty state lies 51% on O, 39% on Hg, with 3% in the two unmelted outer layers. A state's shares are as our DFT code divides it among the atoms, and another division would give other shares.\nEnergy to take in a cation from Cs₂O (space group 166, relaxed in r²SCAN in VASP) and HgO (space group 154, relaxed in r²SCAN in VASP): −1.08 ± 0.04 eV. It includes what the fast quench leaves in the glass.\nr²SCAN's root mean square force on the melted atoms was 0.37 eV/Å before it relaxed them. The largest force left in a cell has a median of 0.13 eV/Å, and is at most 3.90.", "run_times": ["melt and quench of 2 cells with the learned potential PET-MAD, 64 runs (158 atoms): 2,548 to 8,130 s each on 4 vCPUs (AMD EPYC, Intel Xeon).", "r²SCAN relaxation in our DFT code, 119 runs (158 atoms): 164 to 1,508 s each on 16 vCPUs (AMD EPYC, Intel Xeon).", "HSE06 single point in our DFT code, 3 runs (158 atoms): 474 to 675 s each on 16 vCPUs (AMD EPYC)."]}